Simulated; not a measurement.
{"formula": "BaBi2B4O10", "space_group": "P2_1/c", "property": "point defect", "of": {"defect": "Ba vacancy"}, "method": {"name": "r²SCAN supercell at one k-point, searched from several starting structures in PBEsol, corrected for its size, and set against HSE06's band edges", "program": "VASP 6.6.1, with our DFT code for the band edges and the permittivity, and pydefect 0.10.1 for the correction", "known_error": "This sort of defect wasn't checked systematically, but donors' levels deeper than 0.1 eV were 0.4 eV from measured ones on average, and anion vacancies' 0.6 eV, and localised holes were up to 0.8 eV too deep; formation energies were 0.5 eV off for Schottky and Frenkel pairs, nearly all in halides, and a like calculation of neutral oxygen vacancies was 0.8 eV off."}, "notes": ["Charges from +4 to −2 were calculated, in a supercell of 136 atoms whose images lie 12.0 Å apart. There, at one mean-value k-point, away from Γ, VASP relaxed 70 defect structures with PBEsol, and then, with r²SCAN, the best at each charge that the defect held. A relaxation stops, often at its first step in the second functional, once it is predicted to gain under 4 meV more in the first or 8 meV in the second, and that gain is counted. One that runs out of steps may have up to 50 meV left. The size correction (after Kumagai and Oba) uses a static permittivity of 11.1 to 16.0 by axis.", "The remaining notes are on the crystal's structure and ground state.", "With spin–orbit coupling a gap in r²SCAN is usually too narrow, so it needn't be nearer the real one than the gap without."], "caution": "Some of these results are doubtful; see the notes after them.", "structure": {"cell": {"a": 10.173, "b": 6.392, "c": 12.491, "beta": 102.99}, "sites": [["Ba", "4e", 0.1276, 0.0936, 0.3765], ["Bi", "4e", 0.273, 0.6493, 0.6283], ["Bi", "4e", 0.4834, 0.178, 0.6169], ["B", "4e", 0.0063, 0.1094, 0.1048], ["B", "4e", 0.1971, 0.1292, 0.659], ["B", "4e", 0.2166, 0.5842, 0.3276], ["B", "4e", 0.3879, 0.2049, 0.8297], ["O", "4e", 0.0556, 0.5818, 0.6374], ["O", "4e", 0.0889, 0.2353, 0.5766], ["O", "4e", 0.1264, 0.6641, 0.3996], ["O", "4e", 0.1323, 0.0083, 0.73], ["O", "4e", 0.2733, 0.5024, 0.0966], ["O", "4e", 0.2874, 0.7272, 0.7982], ["O", "4e", 0.2889, 0.2124, 0.2257], ["O", "4e", 0.313, 0.0653, 0.8885], ["O", "4e", 0.4385, 0.124, 0.4054], ["O", "4e", 0.4959, 0.0965, 0.7901]], "relaxed_in": "r²SCAN", "starting_structure": "a calculated one from the Materials Project"}, "values": {"host_band_gap_eV": 4.7, "stable_charges": [4, 2, -1, -2], "further_charges_may_be_stable": true, "transition_levels": [{"charges": "+4/+2", "above_valence_band_eV": 0.17, "below_conduction_band_eV": 4.53}, {"charges": "+2/-1", "above_valence_band_eV": null, "below_conduction_band_eV": null}, {"charges": "-1/-2", "above_valence_band_eV": 1.3, "below_conduction_band_eV": 3.4, "kind": "hole localised at the defect"}], "formation_energy_with_fermi_level_at_valence_band_top_eV": {"+4": 2.52, "+2": 2.86, "+1": 3.75, "0": 4.42, "-1": 4.49, "-2": 5.79}, "formation_energy_with_fermi_level_in_mid_gap_eV": 1.09, "growth_for_these_energies": {"favours_the_defect": "most", "chemical_potentials_from_elements_at_0_K_eV": {"Ba": -6.48}, "in_equilibrium_with": ["O₂ gas at 1000 K and 1 bar", "solid Bi₃B₅O₁₂ from the Materials Project", "solid BiB₃O₆ from the Materials Project"]}, "opposite_growth": {"chemical_potentials_from_elements_at_0_K_eV": {"Ba": -4.44}, "in_equilibrium_with": ["elemental Bi", "solid BaB₂O₄ from our own calculations", "solid BaBiO(BO₃) from the Materials Project"], "adds_to_formation_energy_eV": 2.04}, "unpaired_electrons": {"+4": 0, "+2": 2, "-1": 1, "-2": 0}, "capture_of_a_carrier": {"charge_before": -1, "captures": "electron", "zero_phonon_line_eV": 3.4, "relaxation_energy_eV": 1.15, "mean_phonon_energy_meV": 94, "huang_rhys_factor": null, "classical_barrier_to_nonradiative_capture_eV": 1.1, "emission_peak_if_radiative_eV": 2.25, "emission_width_at_300_K_eV": 0.8}}, "ground_state": {"method": "r²SCAN", "program": "our DFT code", "energy_above_hull_meV_per_atom": 0, "magnetic_order": "none"}, "notes_on_the_results": {"notes": ["Aligned by the mean electrostatic potential, HSE06's valence-band top lies 0.59 eV below r²SCAN's, and its conduction-band bottom 0.22 eV above r²SCAN's, whose gap is 3.89 eV with the supercell's settings. These values leave out spin–orbit coupling, which narrows the ground state's gap by 0.41 eV. Unless it is said below, a deep level stays put while those edges move, so its depth changes by that edge's shift.", "The level (+4/+2) is where those two charges cross, but the charge +3 may be stable between them, since its electron might trap itself in so polar a crystal, and no distortion that would trap it was calculated. The charge of +2 may not be stable at all, since the state at a charge of +3 may lie lower. The level (+2/−1) isn't settled, since if the localised hole comes out too deep, it comes out too near the valence band. The crossing (+2/−2) doesn't depend on that, and lies 0.73 eV above the valence-band top. At the level (−1/−2) the hole is localised on a single O (one with 2 B neighbours). Its energy is taken from the orbital that it empties, in the distorted cell with that orbital filled, since r²SCAN would spread it out, and moves with the valence-band top from r²SCAN to HSE06.", "At a charge of −2, its 12 nearest O (at first 2.76 to 3.19 Å away) move about 0.05 Å outwards, and its 3 nearest B (at first 3.12 to 3.36 Å away) move by under 0.05 Å on average. At a charge of +2, with two unpaired electrons and 99% of the atoms' spin on two O, one O atom nearby moves 2.5 Å, into the empty site, and then has 1 O at 1.22 Å, while one other O atom moves 1.9 Å towards the site. At a charge of +4, one O atom nearby moves 3.2 Å, into the empty site, and then has 2 O at 1.27 to 1.52 Å, while 2 other O atoms move 1.8 to 1.9 Å. At a charge of −1 the defect has the localised hole. 71% of its orbital is on one O, with 17% in all on two more O nearby. The first O's 2 bonds to B, of 1.45 Å, lengthen by 0.08 Å.", "At a charge of 0 it or the atoms near it can rearrange, but the best such structure that was found misses being stable by 0.47 eV where it comes nearest: one O atom nearby moves 1.1 Å towards the site, and then has 1 B at 1.41 Å and 1 O at 1.49 Å, while 2 other O atoms move 0.6 to 0.8 Å.", "At a charge of −1 the defect can capture an electron from the conduction-band bottom, which frees 3.40 eV. The atoms then move, by 3.4 amu^½ Å in mass-weighted distance, and give 1.15 eV to phonons, so the emission peaks at 2.25 eV. Of that relaxation, 0.30 eV is the correction for the cell's size, mostly for the ions' polarisation beyond it. The motion and its forces are only those within the cell. By the forces that set off that motion, the phonons' mean energy is 94 meV, and so the Huang–Rhys factor is 12. That makes the band 0.78 eV wide at half its height in the cold, and 0.80 eV at 300 K. The two states' parabolas cross 1.1 eV up, which is the classical barrier to capture without light. Any error in HSE06's gap passes into these energies. Stiff modes rule the phonons' mean energy, and far softer ones the atoms' motion, so that Huang–Rhys factor can't be trusted. The electron is taken from its band's edge, though by this method it first traps itself in this crystal, by 0.56 eV, which would lower the zero-phonon line by as much. In our tests in GaN, this method's emission peaks were 0.15 to 0.9 eV too low.", "At a charge of +4 at least one starting structure didn't settle, or rearranged the whole cell, and is left out. At a charge of 0 or above, the vacancy's holes can bond the anions around it in many ways. So further starting structures brought those anions together, or moved one towards the empty site. The most promising new structures, if any, were also relaxed in r²SCAN, and count where it finds them clearly lower. A still lower one isn't ruled out.", "These further numbers aren't settled. A state at a charge of +3 isn't counted, since this method can't put a further, loosely held hole on the same footing as the trapped first one. If it is counted, then by r²SCAN's own states, at +4, +3, +2, +1, 0 and −2, without the trapped one, the metastable (+4/+3) lies 0.60 eV above the valence-band top. A carrier in a wide orbital is counted from its band edge there, and moves with it from r²SCAN to HSE06. The energy of so spread a hole depends on the cell. At its one k-point, the perfect crystal's highest filled level lies 0.02 eV below the valence-band top.", "With the Fermi level at the valence-band top, Bi on Ba's site and a distant vacancy of Bi together cost 0.6 eV less, so there this vacancy may turn into such a pair. By this method a hole also traps itself in the perfect crystal, by 0.51 eV, so no more than the rest of its depth binds it to the defect.", "These numbers aren't settled, and are only for information. Counted from the valence-band top, the runs put the level (+2/−1) at 0.54 eV.", "O₂ is taken as no richer than at 1000 K and 1 bar, and all else is at 0 K. With the Fermi level less than 1.80 eV below the conduction-band bottom its energy is below zero, so it would form until it had pushed the Fermi level back.", "The level (+4/+2) lies inside r²SCAN's own valence band, and would leave the gap if it moved with that edge to HSE06's. By this method, the last hole at a charge of +4 is bound hardly more deeply, if at all, than one that traps itself in the perfect crystal, which gains 0.51 eV with its self-interaction avoided. So it may belong or pass to the host, and that charge may not be stable. Each charge's spin was chosen at a k-point that splits degenerate levels, and in PBEsol unless another came close there, so a higher one may be the true one. Only the nearest neighbours are listed, so longer bonds may be left out. In such a compound of Bi, HSE06's gap may be too wide as well as too narrow, and the levels' depths err with it. The edges' error also passes into the formation energies of charged states, and of those with a shallow or localised carrier.", "The remaining notes are on the crystal's structure and ground state.", "The ground state's band edges weren't searched for again with spin–orbit coupling, so its gap with that may be too wide.", "Without spin–orbit coupling, a wide gap in r²SCAN of an oxide of Bi is typically within about 10% of the measured edge of absorption."]}, "run_times": {"this_property": ["Our DFT code, r²SCAN single point (68 atoms, 18 k-points): 20 s on 16 vCPUs (AMD EPYC).", "Our DFT code, HSE06 single point with band energies (68 atoms, 12 k-points, bands at 2 k-points): 6.1 min on 32 vCPUs (AMD EPYC).", "Our DFT code, r²SCAN single point with band energies (68 atoms, 30 k-points, bands at 4 k-points): 18 s on 16 vCPUs (AMD EPYC).", "Our DFT code, r²SCAN DFPT Γ-point phonons, permittivity and Born charges with their ground state (68 atoms, 18 k-points, further k-points of its own for the field's response): 7.0 min on 16 vCPUs (AMD EPYC).", "pydefect, finite-size charge corrections, 60 runs: 2 to 12 s each on 4 vCPUs (AMD EPYC), summing to 3.4 min.", "Its runs, timed or not, include those on the perfect crystal, and any on an element, but not those behind its hull of competing phases."]}}